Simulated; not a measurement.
{"material": "amorphous Si₅₄Al₂₅B₁₄Ti₇ oxide", "nominal_atomic_percent": {"Al": 8.91, "B": 4.99, "O": 64.35, "Si": 19.25, "Ti": 2.5}, "how_its_cells_were_made": "The learned potential PET-MAD-S 1.6 cooled 6 melts of about 100 atoms (starting temperature 4200 to 4500 K) at 120 K/ps, with its pressure corrected to DFT's, to 45% of their starting temperature, and then to 300 K in a few ps. VASP, in r²SCAN+rVV10 without spin, then relaxed each glass's atoms and volume at 0 K. Springs kept the hot anions from pairing. So fast a quench leaves more disorder than a real glass has, and the composition may really crystallise or unmix.", "cell": "Number 6 of 6. One cell's values scatter about the glass's.", "atoms_in_the_cell": {"Al": 9, "B": 5, "O": 65, "Si": 19, "Ti": 3}, "structure": {"method": "A learned potential's quench, last relaxed in r²SCAN+rVV10 by our DFT code.", "cubic_cell_side_angstrom": 11.245, "positions_angstrom": {"Al": [[11.05, 2.88, 3.41], [10.64, 1.02, 10.47], [6.59, 1.95, 2.26], [10.08, 7.8, 3.39], [7.71, 5.82, 3.84], [6.13, 10.5, 6.67], [9.72, 4.21, 6.08], [6.85, 5.62, 0.79], [3.62, 4.88, 10.98]], "B": [[4.87, 3.54, 8.86], [8.49, 3.13, 4.25], [4.04, 0.35, 5.34], [0.33, 10.75, 8.21], [6.44, 1.44, 8.67]], "O": [[5.21, 5.04, 0.47], [4.18, 9.28, 2.27], [7.72, 2.37, 3.51], [9.64, 2.76, 10.25], [0.33, 4.81, 5.97], [8.99, 8.8, 4.22], [6.56, 0.45, 7.86], [9.39, 7.57, 8.46], [11.24, 7.0, 4.4], [9.23, 5.79, 6.61], [9.81, 2.88, 4.74], [4.09, 11.04, 9.63], [8.15, 4.38, 4.77], [4.68, 9.73, 7.31], [3.94, 6.54, 2.41], [7.0, 6.6, 7.86], [2.13, 5.9, 10.7], [0.97, 9.33, 11.01], [3.08, 4.03, 1.23], [3.8, 3.95, 9.52], [1.37, 10.48, 2.08], [2.49, 1.67, 8.75], [6.37, 9.3, 3.87], [7.18, 7.05, 4.86], [10.76, 8.54, 1.98], [4.6, 6.12, 6.72], [5.08, 2.11, 8.86], [4.9, 6.48, 9.36], [9.07, 0.54, 11.06], [5.43, 0.17, 5.31], [0.46, 7.19, 9.61], [6.69, 7.2, 0.08], [1.11, 2.28, 6.6], [9.8, 3.3, 7.57], [9.17, 6.31, 2.76], [6.54, 5.38, 2.57], [10.91, 5.88, 0.56], [1.32, 3.36, 4.15], [8.74, 5.1, 9.13], [7.36, 9.39, 6.26], [11.04, 0.52, 8.9], [4.02, 7.77, 0.09], [5.87, 0.4, 2.35], [11.21, 1.32, 2.77], [0.75, 1.11, 0.26], [4.97, 2.86, 2.27], [2.55, 1.55, 2.15], [2.36, 6.42, 5.36], [10.36, 4.0, 2.3], [3.45, 11.08, 4.26], [7.35, 2.03, 9.46], [2.97, 8.74, 9.12], [4.41, 4.89, 4.34], [2.01, 7.96, 1.42], [1.36, 10.97, 7.33], [8.44, 5.0, 0.65], [0.06, 4.54, 9.48], [11.14, 9.46, 8.38], [0.47, 7.25, 7.03], [5.77, 4.27, 8.17], [2.9, 4.1, 6.28], [5.58, 8.99, 9.66], [3.89, 1.83, 11.19], [3.46, 1.04, 6.39], [7.34, 2.39, 0.76]], "Si": [[3.63, 7.93, 1.73], [0.83, 9.15, 1.41], [0.76, 6.45, 5.66], [7.51, 8.64, 4.84], [8.57, 6.26, 7.97], [8.24, 1.88, 10.81], [1.12, 0.82, 1.81], [3.62, 5.43, 5.65], [0.5, 5.73, 10.45], [2.09, 1.16, 7.24], [3.75, 1.34, 9.68], [9.83, 3.89, 9.05], [5.45, 7.6, 10.44], [5.57, 5.9, 7.98], [10.94, 7.91, 8.27], [3.6, 2.48, 1.41], [9.73, 5.25, 1.55], [1.48, 3.57, 5.71], [4.34, 9.65, 8.83]], "Ti": [[2.11, 8.03, 10.49], [4.7, 4.89, 2.54], [5.1, 10.47, 3.41]]}}, "density": {"method": "The volume that VASP's r²SCAN+rVV10 gave after the learned potential's quench.", "known_error": "It was 4% from the measured density (root mean square) in 45 oxide glasses and dense films.", "g_per_cm3": 2.35}, "thermal_conductivity": {"method": "Calculated by the harmonic theory of Allen and Feldman, in r²SCAN+rVV10 without spin, by our plane-wave PAW DFT code. That relaxed the cell's atoms again at its volume, to 0.003 eV/Å, and found its force constants by perturbation theory, at 500 eV and Γ. They were interpolated to 4×4×4 wavevectors, with the long-ranged forces of the Born charges. A mode's diffusivity sums its couplings to the others by the heat flux, and we gave that sum's delta function a Gaussian's standard deviation of 1.5 meV, which is four spacings of the lower half of the modes. The modes have Bose–Einstein statistics, and the structure is frozen at every temperature. Anharmonicity, the long free paths of sound waves, any electrons' heat and a film's interfaces are left out.", "known_error": "It usually reads low, and it failed its check on films. For about 55 bulk oxide glasses at room temperature, it gave a median 0.8 of the measured value, and 0.65 to 1.1 for eight in ten. About a quarter of those were measured as diffusivities, which we multiplied by our own heat capacities. For 19 oxide and nitride films the median was 0.8 too, but that range was 0.5 to 1.6, and it predicted the changes between one laboratory's films no better than assuming none. In–Zn and In–Ga–Zn oxides read 0.45 to 0.75, and no oxide of Hf or Zr could be checked. Other temperatures are nearly unchecked, and the cold values can be much lower still, as Si₃N₄'s was at 100 K.", "at_300_k_w_per_m_k": 0.877, "along_x_y_and_z_at_300_k_w_per_m_k": [0.931, 0.83, 0.869], "by_temperature_w_per_m_k": {"100 K": 0.444, "150 K": 0.615, "200 K": 0.731, "250 K": 0.815, "300 K": 0.877, "400 K": 0.961, "500 K": 1.01, "600 K": 1.05}}, "dielectric_response": {"method": "Perturbation theory in r²SCAN+rVV10 by our DFT code, on a shifted 2×2×2 mesh, with the ions' part from the harmonic modes at Γ. One soft mode can dominate that part in a cell.", "known_error": "These weren't themselves checked against measurements. In 356 oxide cells both constants were a median 2% above those of a method in VASP, whose static constant erred by about 25% against measured oxides. That one was 1.6 to 1.8 times too high for five of nine films with much La or Zr, and only 0.4 to 0.6 of the four highest measured constants, those of Nb₂O₅, SrTa₂O₆, LaLuO₃ and a bismuth borate.", "electronic_dielectric_constant": 2.38, "static_dielectric_constant": 4.8, "mean_born_charges_e": {"Al": 2.72, "B": 2.15, "O": -1.67, "Si": 3.25, "Ti": 3.81}}, "run_times": ["r²SCAN+rVV10 relaxation, perturbation theory with a field and Allen–Feldman sums in our DFT code (101 atoms): 410 s on 16 vCPUs (AMD EPYC)."]}